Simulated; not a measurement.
{"material": "A free film of antipolar orthorhombic (Pbca) HfO2 with (211) faces, 5 layers of cations thick, at its crystal's own lattice, with 3 × (HF taken up) on each face of the cell", "series": ["A free film of antipolar orthorhombic (Pbca) HfO2 with (211) faces, 5 layers of cations thick, at its crystal's own lattice, with both faces ended alike. What changes is the ending.", "A free film of a compound in the phase antipolar orthorhombic (Pbca) with (211) faces, 5 layers of cations thick, at its crystal's own lattice, with 3 × (HF taken up) on each face of the cell. What changes is the compound."], "method": "Plane-wave PAW DFT in VASP 6.6.1, with static nuclei and a 600 eV cutoff, on a neutral periodic film of Hf40O80F6H6 with 14 Å of vacuum and a dipole correction. It was cut from the crystal's r²SCAN+rVV10 structure (indexed on a cell of 9.976, 5.215 and 5.042 Å at 90.0°, 90.0° and 90.0°), with a face of 7.254 × 12.335 Å at 88.9°. Energies are on a 1×1 k-mesh that is shifted off Γ. Levels are on a 2×2 one with Γ, which can miss a band's edge, and so are HSE06's energies, as differences from r²SCAN+rVV10's. One-shot HSE06 is HSE06's energy and levels on r²SCAN+rVV10's orbitals, without self-consistency. There is no vibrational energy, substrate or electrode. The learned potential PET-MAD, with an electrostatic term of ours, relaxed 572 arrangements of a face on 1 cut of the crystal, with the inside held, and then 48 whole films. It also relaxed 3 starts made from the forms that like films take at another thickness or strain, in a smaller cell or in a like compound. With steps from PET-MAD, r²SCAN+rVV10 relaxed 6 structures, and this is the lowest that keeps the phase. The others ended +0.08, +0.10, +0.13, +0.14 and +0.15 eV from it. No larger cell was searched, and no other phase unless this film or a like one fell into it. Every atom was free, with no symmetry. The other functionals' values are single points on that structure and on its crystal's. By our own marks, a film keeps its phase if at most a twentieth of its middle layers' bonds break, as few are new, and as vectors they lie within 0.35 Å of the crystal's on average. A bond that moves by over 1.2 Å counts as broken.", "known_errors": ["We have no measured energy for this sort of ending.", "The crystals' ionisation energies in HSE06, one-shot or self-consistent, against 9 from photoemission on oxides and GaN: 7% off on average (our mark is 10%), and 3 are too large in size; the changes between them are 71% off (mark 50%), and 24 of 27 go the right way. This missed our marks.", "A search with twice the effort, from another seed, found a lower form, by over 0.02 J/m², in 3 of 34 films with an ending or moved ions that keep their phase. The largest gain was 0.09 J/m², or 8% of their mean surface energy.", "The records give the forms so found, but a film with no such start may have missed as much.", "With hydrogen on the faces, the levels depend on which of several nearly tied arrangements is lowest. In 33 of our first 94 watered films with several forms, those within 0.1 eV of each other differed by over 0.5 eV in the vacuum's step, and by up to 1.9 eV, or 30% of an ionisation energy.", "In PBEsol, Quantum ESPRESSO's energies for each area differ from VASP's by 1.1% on average, in 82 of our bare films.", "On average over the 348 of our bare HfO2 films that had both, one-shot HSE06 differs from self-consistent HSE06 by 0.3% in the energy for each area, +0.05 eV (+0.6%) in the ionisation energy and +0.13 eV (+2.5%) in the gap.", "Another code, our DFT code, with its own PAW files, puts the polar, antipolar and tetragonal crystals' r²SCAN+rVV10 energies over the monoclinic's within 2.1 meV per cation of VASP's, and within 3.5%."], "thickness_at_the_crystal's_density_nm": 1.47, "r²SCAN+rVV10_phase": "Of the 106 bonds that its middle has as cut, it has broken 0, and it has made 0 new. As vectors they lie 0.02 Å from the crystal's. The coordination there is 6.9. So it keeps its phase.", "energies": {"about": "The film's energy over that of its crystal and the gases, for the area of its two faces, so it's their mean. The cell takes up 6 HF, as free molecules at 0 K.", "surface_energy_J_per_m2": {"r²SCAN+rVV10": 0.444, "r²SCAN": 0.247, "PBEsol": 0.233, "LDA": 0.281, "one-shot HSE06": 0.21, "spread_as_percent_of_the_main_value": 53}, "the_compound's_usual_phase": "monoclinic (P2₁/c)", "the_film's_energy_over_that_phase's_crystal_and_the_gases_meV_per_cation": {"r²SCAN+rVV10": 148.0, "r²SCAN": 113.0, "PBEsol": 107.4, "LDA": 107.5, "one-shot HSE06": 115.6}, "its_own_crystal's_part_of_that_meV_per_cation": {"r²SCAN+rVV10": 24.0, "r²SCAN": 44.1, "PBEsol": 42.3, "LDA": 28.9, "one-shot HSE06": 56.9}, "coverage": "3.35 × (HF taken up) per nm²", "energy_of_the_change_from_the_bare_film_eV": {"for": "each (HF taken up)", "r²SCAN+rVV10": -2.224, "r²SCAN": -2.103, "PBEsol": -1.982, "LDA": -2.358, "one-shot HSE06": -1.914, "methods_agree_on_the_sign": "yes"}}, "r²SCAN+rVV10_stress": {"about": "The film's stress beyond its crystal's, as the mean of its two faces. It's positive where a face would shrink, and x is along the cell's first axis.", "surface_stress_N_per_m": {"xx": 2.22, "yy": 2.44, "xy": 0.38}}, "levels_eV": {"the_top's_vacuum_over_the_bottom's": {"r²SCAN+rVV10": 0.0, "r²SCAN": 0.0, "PBEsol": 0.0, "LDA": 0.0}, "about_the_edges": "Against the vacuum beside each face. The film's own edges are its last filled and first empty levels, wherever in the film they lie. The crystal's edges are those of the bulk, placed by the mean potential at the middle layers' cations, so they leave out surface states and confinement.", "the_film's_own_edges": {"r²SCAN+rVV10": {"top": {"ionisation_energy": 7.92, "electron_affinity": 3.14}, "bottom": {"ionisation_energy": 7.92, "electron_affinity": 3.14}, "gap": 4.78}, "one-shot HSE06": {"top": {"ionisation_energy": 8.71, "electron_affinity": 2.65}, "bottom": {"ionisation_energy": 8.71, "electron_affinity": 2.65}, "gap": 6.06}}, "the_crystal's_edges": {"r²SCAN+rVV10": {"top": {"ionisation_energy": 8.04, "electron_affinity": 3.18}, "bottom": {"ionisation_energy": 8.04, "electron_affinity": 3.18}, "gap": 4.86}, "one-shot HSE06": {"top": {"ionisation_energy": 8.8, "electron_affinity": 2.69}, "bottom": {"ionisation_energy": 8.8, "electron_affinity": 2.69}, "gap": 6.1}}, "change_in_the_crystal's_ionisation_energy_from_the_bare_film_as_the_faces'_mean": {"r²SCAN+rVV10": 0.44, "one-shot HSE06": 0.44, "methods_agree_on_the_sign": "yes"}}, "r²SCAN+rVV10_structure": {"about": "Coordinations are Hoppe's effective ones, with their weighted bond lengths. An anion's charge is Bader's, with its hydrogens'. A face's anions are those down to 1.2 Å under its outer layer of cations.", "space_group_within_0.05_A": "P-1", "its_cut_leaves_two_like_faces": true, "the_crystal": {"coordination": 6.9, "bond_A": 2.132, "bader_charge_e": 2.66, "anions": ["8 O on 3 cations at 2.10 Å, -1.33 e", "8 O on 4 cations at 2.17 Å, -1.34 e"]}, "layers_of_cations_from_the_top": {"coordination": [6.3, 6.8, 6.9, 6.8, 6.3], "bond_A": [2.117, 2.132, 2.132, 2.132, 2.117], "bader_charge_e": [2.67, 2.66, 2.66, 2.66, 2.67]}, "spacings_between_them_A": [2.945, 2.936, 2.937, 2.945], "their_changes_from_the_crystal's_percent": [0.4, 0.1, 0.1, 0.4], "each_face's_anions_and_any_foreign_ones_inside": {"top": ["3 F on 1 cation at 1.98 Å, -0.74 e", "8 O on 3 cations at 2.13 Å, -1.31 e", "4 O on 4 cations at 2.16 Å, -1.34 e", "3 OH on 2 cations at 2.14 Å, -0.66 e"], "bottom": ["3 F on 1 cation at 1.98 Å, -0.74 e", "8 O on 3 cations at 2.13 Å, -1.31 e", "4 O on 4 cations at 2.16 Å, -1.34 e", "3 OH on 2 cations at 2.14 Å, -0.66 e"]}, "cell_A": [[7.254, 0.0, 0.0], [0.246, 12.332, 0.0], [0.0, 0.0, 29.7]], "fractional_positions": {"F": "0.4912 0.8873 0.7646; 0.1174 0.1160 0.7610; 0.2964 0.5407 0.7500; 0.8830 0.2245 0.2500; 0.0619 0.6491 0.2390; 0.6883 0.8776 0.2354", "H": "0.4978 0.0313 0.7614; 0.9604 0.0288 0.7522; 0.5221 0.5211 0.7504; 0.6573 0.2441 0.2496; 0.2191 0.7362 0.2478; 0.6817 0.7337 0.2386", "O": "0.4983 0.0928 0.7406; 0.6281 0.4914 0.7334; 0.8721 0.9894 0.7330; 0.7441 0.2652 0.7262; 0.2121 0.7544 0.7225; 0.7473 0.7674 0.7194; 0.2403 0.2962 0.7185; 0.2348 0.9528 0.7032; 0.9856 0.5038 0.7008; 0.4852 0.6704 0.6799; 0.9817 0.1653 0.6773; 0.4798 0.1973 0.6690; 0.6203 0.9556 0.6689; 0.9819 0.6942 0.6661; 0.3655 0.4614 0.6632; 0.7332 0.3729 0.6555; 0.9815 0.9111 0.6399; 0.0963 0.3248 0.6316; 0.3586 0.8225 0.6315; 0.2366 0.0869 0.6296; 0.7184 0.5828 0.6264; 0.7326 0.1154 0.6221; 0.2225 0.6104 0.6175; 0.7253 0.7782 0.6057; 0.4755 0.3304 0.5910; 0.9770 0.5000 0.5797; 0.4703 0.9949 0.5784; 0.9644 0.0249 0.5700; 0.4782 0.5291 0.5697; 0.8474 0.2872 0.5661; 0.0990 0.7888 0.5656; 0.2218 0.1933 0.5579; 0.4673 0.7456 0.5409; 0.5951 0.1483 0.5333; 0.8400 0.6493 0.5317; 0.7247 0.9114 0.5308; 0.2106 0.4098 0.5282; 0.2228 0.9436 0.5221; 0.7125 0.4383 0.5181; 0.2129 0.6076 0.5077; 0.9666 0.1574 0.4923; 0.4669 0.3267 0.4819; 0.9566 0.8214 0.4779; 0.9688 0.3552 0.4718; 0.4547 0.8536 0.4692; 0.3394 0.1157 0.4683; 0.5843 0.6168 0.4667; 0.7122 0.0195 0.4591; 0.9576 0.5717 0.4420; 0.0805 0.9762 0.4344; 0.3321 0.4779 0.4339; 0.7013 0.2360 0.4303; 0.2151 0.7402 0.4300; 0.7092 0.7701 0.4216; 0.2024 0.2650 0.4203; 0.7039 0.4347 0.4090; 0.4541 0.9868 0.3942; 0.9569 0.1546 0.3825; 0.4468 0.6497 0.3779; 0.4611 0.1823 0.3736; 0.9429 0.6781 0.3704; 0.8209 0.9426 0.3685; 0.0831 0.4403 0.3684; 0.1980 0.8539 0.3601; 0.4462 0.3922 0.3445; 0.8139 0.3036 0.3368; 0.1976 0.0708 0.3339; 0.5592 0.8094 0.3311; 0.6996 0.5677 0.3310; 0.1977 0.5997 0.3227; 0.6942 0.0947 0.3201; 0.1939 0.2612 0.2991; 0.9446 0.8123 0.2968; 0.9392 0.4689 0.2815; 0.4322 0.9976 0.2806; 0.9673 0.0106 0.2775; 0.4353 0.4998 0.2738; 0.3073 0.7757 0.2670; 0.5513 0.2737 0.2666; 0.6812 0.6722 0.2593", "Hf": "0.2531 0.1172 0.7027; 0.4613 0.8387 0.7025; 0.9958 0.8500 0.7019; 0.5054 0.3494 0.7010; 0.9737 0.3365 0.6959; 0.7195 0.1064 0.6948; 0.7520 0.6149 0.6942; 0.2173 0.6044 0.6912; 0.9963 0.1781 0.6044; 0.4878 0.6841 0.6042; 0.7390 0.9424 0.6025; 0.2464 0.4419 0.5995; 0.4605 0.1662 0.5976; 0.9562 0.6699 0.5956; 0.2087 0.9307 0.5951; 0.7085 0.4299 0.5920; 0.4865 0.0058 0.5057; 0.9803 0.5081 0.5052; 0.7349 0.2680 0.5014; 0.2304 0.7718 0.5009; 0.9491 0.9932 0.4991; 0.4446 0.4970 0.4986; 0.1992 0.2569 0.4948; 0.6929 0.7593 0.4943; 0.4709 0.3351 0.4080; 0.9708 0.8344 0.4049; 0.2233 0.0951 0.4044; 0.7189 0.5989 0.4024; 0.9330 0.3231 0.4005; 0.4405 0.8226 0.3975; 0.6916 0.0810 0.3958; 0.1831 0.5869 0.3956; 0.9622 0.1607 0.3088; 0.4274 0.1502 0.3058; 0.4600 0.6587 0.3051; 0.2057 0.4286 0.3041; 0.6741 0.4157 0.2990; 0.1837 0.9150 0.2980; 0.7181 0.9263 0.2975; 0.9263 0.6479 0.2973"}}, "run_times": ["a crystal's r²SCAN+rVV10 relaxation in VASP, with steps from PET-MAD, 2 runs (12 to 24 atoms): 473 to 482 s each on 16 vCPUs (AMD EPYC).", "a search of the faces with the learned potential PET-MAD, 5 runs (120 to 132 atoms): 465 to 832 s each on 16 vCPUs (AMD EPYC, Intel Xeon).", "a film's r²SCAN+rVV10 relaxation in VASP, with steps from PET-MAD, 8 runs (120 to 132 atoms): 995 to 1,575 s each on 32 vCPUs (AMD EPYC, Intel Xeon).", "relaxations with the learned potential PET-MAD, 4 runs (120 to 132 atoms): 59 to 209 s each on 8 vCPUs (AMD EPYC).", "a film's single points in VASP, in r²SCAN+rVV10, r²SCAN, PBEsol and the LDA, with Bader's charges by critic2, 2 runs (120 to 132 atoms): 1,932 to 2,589 s each on 32 vCPUs (AMD EPYC).", "a film's one-shot HSE06 single point in VASP, after one in r²SCAN+rVV10, 2 runs (120 to 132 atoms): 5,178 to 5,711 s each on 32 vCPUs (AMD EPYC).", "a crystal's single points in VASP, in r²SCAN+rVV10, r²SCAN, PBEsol and the LDA, with Bader's charges by critic2 (24 atoms): 330 s on 8 vCPUs (AMD EPYC).", "a crystal's one-shot HSE06 single point in VASP, after one in r²SCAN+rVV10, 2 runs (24 atoms): 238 to 517 s each on 16 vCPUs (AMD EPYC, Intel Xeon).", "a crystal's single points in VASP, in r²SCAN+rVV10, r²SCAN, PBEsol and the LDA, with Bader's charges by critic2, 2 runs (12 to 24 atoms): 176 to 325 s each on 16 vCPUs (AMD EPYC).", "a crystal's one-shot HSE06 single point in VASP, after one in r²SCAN+rVV10 (12 atoms): 135 s on 8 vCPUs (AMD EPYC).", "a molecule's r²SCAN+rVV10 relaxation in VASP, and its single points in the other functionals (2 atoms): 496 s on 16 vCPUs (AMD EPYC)."]}